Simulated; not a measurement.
{"material": "amorphous Hf₅₆La₃₇Si₇ oxide", "nominal_atomic_percent": {"Hf": 19.89, "La": 13.14, "O": 64.48, "Si": 2.49}, "how_its_cells_were_made": "The learned potential PET-MAD-S 1.6 cooled 6 melts of about 100 atoms (starting temperature 4300 to 4500 K) at 95 to 99 K/ps, with its pressure corrected to DFT's, to 45% of their starting temperature, and then to 300 K in a few ps. VASP, in r²SCAN+rVV10 without spin, then relaxed each glass's atoms and volume at 0 K. Springs kept the hot anions from pairing. So fast a quench leaves more disorder than a real glass has, and the composition may really crystallise or unmix.", "cell": "Number 4 of 6. One cell's values scatter about the glass's.", "atoms_in_the_cell": {"Hf": 19, "La": 12, "O": 62, "Si": 3}, "structure": {"method": "A learned potential's quench, last relaxed in r²SCAN+rVV10 by our DFT code.", "cubic_cell_side_angstrom": 11.035, "positions_angstrom": {"Hf": [[3.41, 1.7, 6.58], [8.58, 6.02, 4.97], [6.24, 6.79, 7.54], [2.05, 4.69, 10.88], [10.63, 7.26, 10.55], [9.4, 3.24, 7.81], [10.21, 3.3, 0.23], [6.29, 3.55, 2.96], [0.64, 4.25, 5.31], [6.26, 3.89, 6.22], [9.2, 7.83, 7.59], [3.86, 9.72, 7.44], [4.69, 3.52, 9.19], [6.9, 8.98, 10.11], [9.29, 2.73, 3.7], [5.74, 0.68, 3.88], [4.77, 5.9, 1.58], [5.66, 8.97, 2.03], [2.72, 10.12, 3.87]], "La": [[7.26, 1.21, 0.49], [8.54, 9.75, 4.68], [10.64, 10.8, 9.44], [7.7, 5.35, 10.39], [0.92, 6.33, 2.58], [3.58, 7.42, 9.67], [10.99, 10.83, 1.94], [0.19, 0.98, 5.79], [3.83, 6.58, 4.86], [6.98, 0.55, 7.78], [2.71, 2.82, 2.76], [1.04, 8.54, 6.27]], "O": [[7.58, 2.77, 7.14], [6.41, 4.74, 1.26], [9.86, 1.23, 0.41], [4.73, 4.72, 3.34], [7.45, 8.02, 1.04], [6.13, 10.23, 0.44], [0.74, 4.09, 1.29], [7.46, 1.79, 3.01], [3.72, 0.83, 4.72], [10.88, 9.16, 0.03], [1.54, 6.11, 6.37], [6.17, 5.87, 5.68], [9.5, 9.12, 2.58], [5.64, 2.61, 4.84], [8.42, 5.89, 7.11], [9.98, 1.41, 7.85], [4.41, 7.39, 7.29], [9.67, 0.74, 3.96], [4.44, 10.25, 2.86], [2.32, 8.88, 8.36], [8.72, 3.21, 9.75], [1.45, 6.7, 0.04], [10.27, 5.34, 4.22], [3.05, 2.8, 0.13], [8.8, 7.76, 9.61], [9.76, 7.63, 5.61], [2.07, 4.95, 4.1], [2.91, 5.29, 1.62], [0.34, 2.79, 3.74], [5.1, 2.04, 2.3], [9.85, 3.1, 5.72], [6.93, 10.11, 3.11], [10.09, 5.23, 10.38], [4.5, 3.41, 7.1], [9.01, 3.54, 1.81], [6.0, 2.24, 9.79], [6.29, 7.05, 9.55], [8.06, 10.57, 9.65], [4.21, 5.1, 10.46], [4.81, 0.46, 7.32], [1.8, 2.73, 5.97], [5.31, 9.42, 8.92], [0.01, 4.48, 7.46], [6.14, 4.81, 8.3], [1.62, 0.5, 10.4], [7.75, 4.16, 4.41], [2.15, 5.36, 8.88], [2.19, 0.1, 6.96], [7.37, 8.48, 7.15], [0.76, 10.07, 4.58], [5.15, 7.29, 3.07], [8.04, 7.22, 3.47], [1.97, 0.51, 2.61], [0.86, 3.0, 9.95], [10.18, 9.61, 7.32], [3.45, 9.1, 5.58], [9.76, 6.83, 1.36], [6.9, 0.14, 5.5], [2.23, 8.05, 3.51], [4.68, 7.75, 0.62], [3.08, 2.19, 8.74], [0.07, 7.01, 8.38]], "Si": [[8.69, 7.82, 2.09], [2.14, 1.95, 10.07], [0.97, 5.72, 7.85]]}}, "density": {"method": "The volume that VASP's r²SCAN+rVV10 gave after the learned potential's quench.", "known_error": "It was 4% from the measured density (root mean square) in 45 oxide glasses and dense films.", "g_per_cm3": 7.58}, "thermal_conductivity": {"method": "Calculated by the harmonic theory of Allen and Feldman, in r²SCAN+rVV10 without spin, by our plane-wave PAW DFT code. That relaxed the cell's atoms again at its volume, to 0.003 eV/Å, and found its force constants by perturbation theory, at 500 eV and Γ. They were interpolated to 4×4×4 wavevectors, with the long-ranged forces of the Born charges. A mode's diffusivity sums its couplings to the others by the heat flux, and we gave that sum's delta function a Gaussian's standard deviation of 1 meV, which is four spacings of the lower half of the modes. The modes have Bose–Einstein statistics, and the structure is frozen at every temperature. Anharmonicity, the long free paths of sound waves, any electrons' heat and a film's interfaces are left out.", "known_error": "It usually reads low, and it failed its check on films. For about 55 bulk oxide glasses at room temperature, it gave a median 0.8 of the measured value, and 0.65 to 1.1 for eight in ten. About a quarter of those were measured as diffusivities, which we multiplied by our own heat capacities. For 19 oxide and nitride films the median was 0.8 too, but that range was 0.5 to 1.6, and it predicted the changes between one laboratory's films no better than assuming none. In–Zn and In–Ga–Zn oxides read 0.45 to 0.75, and no oxide of Hf or Zr could be checked. Other temperatures are nearly unchecked, and the cold values can be much lower still, as Si₃N₄'s was at 100 K.", "cautions": ["Some of these results are doubtful; see the notes after them."], "at_300_k_w_per_m_k": 0.754, "along_x_y_and_z_at_300_k_w_per_m_k": [0.746, 0.762, 0.755], "by_temperature_w_per_m_k": {"100 K": 0.407, "150 K": 0.543, "200 K": 0.64, "250 K": 0.708, "300 K": 0.754, "400 K": 0.811, "500 K": 0.841, "600 K": 0.859}, "notes_on_the_results": {"cautions": ["In this cell, some interpolated modes away from Γ are imaginary, and are left out."]}}, "dielectric_response": {"method": "Perturbation theory in r²SCAN+rVV10 by our DFT code, on a shifted 2×2×2 mesh, with the ions' part from the harmonic modes at Γ. One soft mode can dominate that part in a cell.", "known_error": "These weren't themselves checked against measurements. In 356 oxide cells both constants were a median 2% above those of a method in VASP, whose static constant erred by about 25% against measured oxides. That one was 1.6 to 1.8 times too high for five of nine films with much La or Zr, and only 0.4 to 0.6 of the four highest measured constants, those of Nb₂O₅, SrTa₂O₆, LaLuO₃ and a bismuth borate.", "electronic_dielectric_constant": 4.09, "static_dielectric_constant": 23.7, "mean_born_charges_e": {"Hf": 4.82, "La": 4.2, "O": -2.45, "Si": 3.4}}, "run_times": ["r²SCAN+rVV10 relaxation, perturbation theory with a field and Allen–Feldman sums in our DFT code (96 atoms): 703 s on 16 vCPUs (AMD EPYC)."]}